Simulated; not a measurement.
{"formula": "ZnSe", "space_group": "F-43m", "property": "the electronic and static permittivities, Born charges and optical vibrations at Γ", "method": {"name": "the dielectric response, starting from the crystal as relaxed in LDA", "program": "our DFT code", "run_in": "LDA", "as_run": ["Our DFT code calculated the response to a field and the vibrations at Γ by perturbation theory in LDA, for the relaxed crystal. The k-mesh may be coarse for the vibrations. It wasn't refined further, since a small error in their forces would change the static permittivity by under 4%."], "by_quantity": ["birefringence: LDA, of the electrons alone, at long wavelengths; in size", "refractive index: LDA, of the electrons alone, at long wavelengths"], "in_general": "Perturbation theory gives the electronic permittivity and, except in most magnets, the Born charges. Where it can't take the ground state's functional, another stands in. Harmonic vibrations give the ions' part. Against measurements, r²SCAN's electronic permittivity was typically 5% off (HSE06's 2%), at worst 31% high or 66% low, and the top frequency 3%. Across 120 crystals, r²SCAN's static permittivity was typically 4% off below 20, and 21% above. Our DFT code gives the electrons' response and force constants. A repeat uses VASP. Our own scripts take slopes where runs give only forces or Berry phases, impose symmetry and sum rules, find the modes, and apply Gonze and Lee's formulas.", "caveats": ["In our tests r²SCAN's ε∞ was 7% above measurement in GaAs, but 29% in Cu₂O, whose band edge has d states."]}, "notes": ["Our DFT code calculated the response to a field and the vibrations at Γ by perturbation theory in LDA, for the relaxed crystal. The k-mesh may be coarse for the vibrations. It wasn't refined further, since a small error in their forces would change the static permittivity by under 4%."], "caution": "Some of these results are doubtful; see the notes after them.", "values": {"electronic_permittivity": 7.52, "static_permittivity": 10.1, "refractive_index": 2.742, "birefringence": 0, "lowest_optical_vibration_at_Γ_in_cm⁻¹": 218, "highest_vibration_at_Γ_without_the_longitudinal_shift_in_cm⁻¹": 218, "highest_vibration_at_Γ_with_the_longitudinal_shift_in_cm⁻¹": 253}, "structure": {"cell": {"a": 5.568}, "sites": [["Zn", "4a", 0, 0, 0], ["Se", "4c", 0.25, 0.25, 0.25]], "relaxed_in": "LDA", "starting_structure": "a measured one from the Crystallography Open Database"}, "notes_on_the_results": {"notes": ["Electronic permittivity ε∞, with the ions held: 7.52. Well below the gap and above the vibrations, the mean gives a refractive index of 2.742. In LDA, whose gaps are usually too narrow, the least direct gap is only 1.25 eV, so the index and the figures that follow from it may be too large. In our tests r²SCAN's ε∞ was 7% above measurement in GaAs, but 29% in Cu₂O, whose band edge has d states.", "Born charges in e, as means over directions: Zn +1.97, Se −1.97.", "Static permittivity, with the ions free and the cell held: 10.1. The ions' part comes from the vibration at 218 cm⁻¹, whose kinetic energy is 55% Zn and 45% Se.", "Optical vibrations at Γ, without the longitudinal shift, in cm⁻¹: 218* (×3). Those marked * are infrared-active. With the field that a long polar wave brings, the highest frequency in any direction is 253 cm⁻¹."], "on_the_method": {"caveats": ["In LDA, whose gaps are usually too narrow, the least direct gap is only 1.25 eV, so the index and the figures that follow from it may be too large."]}}, "run_times": {"this_calculation": ["Our DFT code, LDA DFPT Γ-point phonons, permittivity and Born charges with their ground state (2 atoms, 8×8×8 k-mesh, 10×10×10 non-uniform k-mesh for the field's response in a reduced basis): 14 s on 4 vCPUs (Intel Xeon)."]}}